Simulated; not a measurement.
{"formula": "AgIn3P2Se2", "space_group": "P-4m2", "property": "point defect", "of": {"defect": "Ag vacancy"}, "method": {"name": "r²SCAN+rVV10 supercell at one k-point, searched from several starting structures in PBEsol, corrected for its size, and set against HSE06's band edges", "program": "VASP 6.6.1, with our DFT code for the band edges and the permittivity, and pydefect 0.10.1 for the correction"}, "notes": ["Charges from +1 to −1 were calculated, in a supercell of 64 atoms whose images lie 11.8 Å apart. There, at one mean-value k-point, away from Γ, VASP relaxed seven defect structures with PBEsol, and then, with r²SCAN+rVV10, the best at each charge that the defect held. A relaxation stops, often at its first step in the second functional, once it is predicted to gain under 4 meV more in the first or 8 meV in the second, and that gain is counted. One that runs out of steps may have up to 50 meV left. The size correction (after Kumagai and Oba) uses a static permittivity of 10.3 to 11.2 by axis, from our DFT code's perturbation theory with r²SCAN. That functional gives this crystal a direct gap of only 0.47 eV, so the permittivity is a rough one, from a coarse k-mesh that avoids the points of high symmetry.", "The remaining notes are on the crystal's structure and ground state.", "r²SCAN+rVV10 puts Cu's and Ag's filled d levels too high, so such a compound's gap is typically 0.6 to 1.1 eV too narrow, and can close."], "structure": {"cell": {"a": 4.175, "c": 12.172}, "sites": [["Ag", "1a", 0, 0, 0], ["In", "1d", 0, 0, 0.5], ["In", "2f", 0.5, 0.5, 0.2597], ["P", "2g", 0, 0.5, 0.3795], ["Se", "2g", 0, 0.5, 0.8686]], "relaxed_in": "r²SCAN+rVV10", "starting_structure": "a calculated one, made by putting other elements into a structure from the Materials Project or the Crystallography Open Database and relaxing it with the learned potential PET-OMat"}, "values": {"host_band_gap_eV": 0.94, "stable_charges": [0, -1], "transition_levels": [{"charges": "0/-1", "above_valence_band_eV": 0.07, "below_conduction_band_eV": 0.88, "kind": "shallow acceptor"}], "formation_energy_with_fermi_level_at_valence_band_top_eV": {"+1": 1.37, "0": 0.95, "-1": 1.01}, "formation_energy_with_fermi_level_in_mid_gap_eV": 0.54, "growth_for_these_energies": {"favours_the_defect": "most", "chemical_potentials_from_elements_at_0_K_eV": {"Ag": 0.0}, "in_equilibrium_with": ["the phases into which the crystal would decompose, in its place", "elemental Ag"]}}, "ground_state": {"method": "r²SCAN+rVV10", "program": "our DFT code", "energy_above_hull_meV_per_atom": 12, "magnetic_order": "none"}, "notes_on_the_results": {"notes": ["Aligned by the mean electrostatic potential, HSE06's valence-band top lies 0.33 eV below r²SCAN+rVV10's, and its conduction-band bottom 0.18 eV above r²SCAN+rVV10's, whose gap is 0.42 eV with the supercell's settings. Unless it is said below, a deep level stays put while those edges move, so its depth changes by that edge's shift.", "The level (0/−1) is shallow: no deeper state of its hole was found by a search that began in PBEsol, and a hydrogen-like model with a calculated band mass of 0.57 free-electron masses binds it by roughly 0.065 eV. No positive state was found to be stable in the gap (though the crossing (+1/−1) lies only 0.18 eV inside the valence band).", "At a charge of −1, its 4 nearest Se (at first 2.63 Å away) move about 0.25 Å inwards.", "At a charge of +1 it or the atoms near it can rearrange, but the best such structure that was found misses being stable by 0.43 eV where it comes nearest: its 4 nearest Se (at first 2.63 Å away) move by 0.2 to 0.6 Å inwards, and two Se have formed a bond of 2.45 Å.", "These energies put the crystal 12 meV per atom above its competing phases of other formulas, which is within the functional's error, so it is taken as level with them, which narrows the chemical potentials' range or fixes them."], "on_the_method": {"known_error": "This sort of defect wasn't checked systematically, but donors' levels deeper than 0.1 eV were 0.4 eV from measured ones on average, and anion vacancies' 0.6 eV; formation energies were 0.5 eV off for Schottky and Frenkel pairs, nearly all in halides, and a like calculation of neutral oxygen vacancies was 0.8 eV off."}}, "run_times": {"this_property": ["Our DFT code, r²SCAN single point, 2 runs (8 atoms): 8 s (50 k-points) and 14 s (243 k-points) on 4 vCPUs (AMD EPYC).", "Our DFT code, r²SCAN single point with band energies, 2 runs (8 atoms, 128 k-points): 12 s (bands at 3 k-points) and 20 s (bands at 78 k-points) on 4 vCPUs (AMD EPYC).", "Our DFT code, HSE06 single point, 2 runs (8 atoms, 147 k-points): 49 to 68 s each on 16 vCPUs (AMD EPYC).", "Our DFT code, r²SCAN single point with band energies (8 atoms, 147 k-points, bands at 4 k-points): 12 s on 4 vCPUs (AMD EPYC).", "Our DFT code, r²SCAN DFPT permittivity and Born charges with their ground state (8 atoms, 36 k-points): 3.8 min on 4 vCPUs (AMD EPYC).", "Our DFT code, r²SCAN DFPT Γ-point phonons with their ground state (8 atoms, 36 k-points): 12 min on 4 vCPUs (AMD EPYC).", "pydefect, finite-size charge corrections, 6 runs: 2 to 4 s each on 4 vCPUs (AMD EPYC), summing to 16 s.", "Its runs, timed or not, include those on the perfect crystal, and any on an element, but not those behind its hull of competing phases."]}}